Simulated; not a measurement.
{"formula": "LiZnSb", "space_group": "F-43m", "property": "electronic permittivity and Born charges", "method": {"name": "HSE06 perturbation theory, with the ions held, on the structure from r²SCAN", "program": "dft", "known_error": "In our tests of HSE06 on 19 crystals without moments, the electronic permittivity was typically 2% from the measured one, and at worst 35% too low."}, "notes": ["The indices and the reflectance, at normal incidence, hold well below the gap and above the vibrations, and the polarisability is by Clausius and Mossotti's relation.", "The structure's stability wasn't tested in HSE06.", "The values leave out spin–orbit coupling.", "The remaining notes are on the crystal's structure and ground state.", "The gap in r²SCAN is typically 20 to 30% too narrow, by our tests.", "With spin–orbit coupling a gap in r²SCAN is usually too narrow, so it needn't be nearer the real one than the gap without."], "caution": "Some of these results are doubtful; see the notes after them.", "structure": {"cell": {"a": 6.344}, "sites": [["Li", "4a", 0, 0, 0], ["Zn", "4b", 0.5, 0.5, 0.5], ["Sb", "4c", 0.25, 0.25, 0.25]], "relaxed_in": "r²SCAN", "starting_structure": "a calculated one from the Materials Cloud three-dimensional crystals database, as copied in the data set Massive Atomic Diversity"}, "values": {"electronic_permittivity": 11.7, "refractive_index": 3.42, "principal_refractive_indices": [3.418, 3.418, 3.418], "birefringence": 0.0, "reflectance_below_the_gap": 0.3, "electronic_polarisability_Å3_per_formula_unit": 11.9, "electronic_permittivity_tensor": [[11.7, 0, 0], [0, 11.7, 0], [0, 0, 11.7]], "born_charges_e": [{"site": "Li", "mean": 1.12}, {"site": "Zn", "mean": 2.03}, {"site": "Sb", "mean": -3.15}]}, "ground_state": {"method": "r²SCAN", "program": "dft", "energy_above_hull_meV_per_atom": 10, "magnetic_order": "none"}, "notes_on_the_results": {"notes": ["Where the gap without exact exchange is narrow or closed, as it is here, HSE06's electronic permittivity can be far off.", "The remaining notes are on the crystal's structure and ground state.", "The crystal lies 10 meV per atom above another structure of this formula, one from Alexandria in space group F-43m too but with its atoms arranged differently.", "Another structure of this formula, one from the Materials Project in space group P6_3mc, lies 6 meV per atom below the crystal."]}, "run_times": {"this_property": ["HSE06 single point (3 atoms, 5×5×5 k-mesh): 6 s on 16 vCPUs (AMD EPYC).", "HSE06 DFPT permittivity and Born charges with their ground state (3 atoms, 5×5×5 k-mesh, 8×8×8 non-uniform k-mesh for the field's response in a reduced basis, 3×3×3 k-mesh for the exact exchange in that response): 57 s on 16 vCPUs (AMD EPYC).", "Together these used 17 vCPU-minutes."]}}